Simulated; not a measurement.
{"formula": "Be3Al2Si6O18", "space_group": "P6/mcc", "property": "the elastic constants, and the bulk, shear and Young's moduli", "method": {"name": "small strains, starting from the crystal as relaxed in LAK", "program": "VASP 6.6.1", "run_in": "LAK", "as_run": ["VASP strained the relaxed crystal, in LAK."], "in_general": "The cell is strained slightly along each independent direction, its atoms are relaxed, and the elastic constants are read from the stresses, in the ground state's own method and magnetic order. The moduli are Hill's means for a dense polycrystal at 0 K. They say how a perfect crystal gives at first, and nothing of when it yields or breaks. Our DFT code, VASP or ABINIT gives the forces and stresses, and our own scripts fit the constants to them. Outside our DFT code they also relax the atoms, and they correct VASP's stress for its cutoff."}, "notes": ["VASP strained the relaxed crystal, in LAK."], "structure": {"cell": {"a": 9.228, "c": 9.194}, "sites": [["Be", "6f", 0.5, 0, 0.25], ["Al", "4c", "1/3", "2/3", 0.25], ["Si", "12l", 0.1158, 0.3872, 0], ["O", "12l", 0.0734, 0.7637, 0], ["O", "24m", 0.1453, 0.4986, 0.1452]], "relaxed_in": "LAK", "starting_structure": "a measured one from the Crystallography Open Database"}, "values": {"bulk_modulus_in_GPa": 189, "shear_modulus_in_GPa": 81, "Young's_modulus_in_GPa": 213}, "notes_on_the_results": {"notes": ["Elastic constants in GPa (atoms relaxed under strains of about 1%, x along a and y in the plane of a and b): C₁₁ = 320, C₁₂ = 135, C₁₃ = 125, C₃₃ = 294, C₄₄ = 67.7.", "A polycrystal, by Hill's mean: bulk modulus 189 GPa, shear modulus 81.3 GPa, Young's modulus 213 GPa, Poisson's ratio 0.31."]}, "run_times": {"this_calculation": ["The learned potential PET-OMat, finite-difference Hessian to precondition DFT's relaxation, 5 runs (58 atoms): 14 to 25 s each on 4 vCPUs, summing to 93 s.", "VASP, LAK relaxation in a fixed cell for the elastic constants, 3 runs (58 atoms, 4×4×4 k-mesh): from 17 min to 25 min (both of those: 3 steps) on 16 vCPUs (AMD EPYC), summing to 60 min.", "VASP, LAK relaxation in a fixed cell for the elastic constants, 2 runs (58 atoms, 4×4×4 k-mesh): 23 min (3 steps) and 67 min (4 steps) on 32 vCPUs.", "Together these used 64 vCPU-hours."]}}